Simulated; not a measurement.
{"formula": "Sr4InBi", "space_group": "Pmmn", "property": "plasma frequency and Fermi velocity", "method": {"name": "r²SCAN", "program": "The DFT code and BoltzTraP2 26.3.1", "known_error": "In our tests on 28 metals, its plasma frequencies missed the measured ones by 13% in the median and were mostly too high, most of all in the magnets Fe and FeSn, at 1.7 and 2.6 times the measured."}, "notes": ["BoltzTraP2 interpolated the bands from 1428 irreducible k-points. The sums over the Fermi surface are at 300 K, without spin–orbit coupling. The plasma frequency is Drude's, unscreened. All electrons are taken to have one mean free path λ, which isn't calculated. Correlations that make electrons heavier are left out."], "caution": "Some of these results are doubtful; see the notes after them.", "values": {"plasma_frequency_eV": 0.98, "rms_fermi_velocity_1e5_m_per_s": 3.85, "resistivity_times_mean_free_path_1e-16_ohm_m2": 205, "lowest_plasma_frequency_eV": 0.87, "highest_plasma_frequency_eV": 1.13, "resistivity_times_mean_free_path_along_best_axis_1e-16_ohm_m2": 163, "resistivity_times_mean_free_path_along_worst_axis_1e-16_ohm_m2": 263}, "structure": {"origin_choice": 2, "cell": {"a": 5.788, "b": 7.797, "c": 10}, "sites": [["Sr", "2a", 0.25, 0.25, 0.0905], ["Sr", "2b", 0.25, 0.75, 0.4199], ["Sr", "4e", 0.25, 0.5018, 0.7376], ["In", "2a", 0.25, 0.25, 0.4158], ["Bi", "2b", 0.25, 0.75, 0.079]], "relaxed_in": "r²SCAN", "starting_structure": "a calculated one from the Alexandria database"}, "ground_state": {"method": "r²SCAN", "program": "dft", "energy_above_hull_meV_per_atom": 54, "magnetic_order": "none"}, "notes_on_the_results": {"notes": ["The plasma frequency is 1.13 eV along a, 0.93 along b and 0.87 along c, with a root mean square of 0.98. On their own k-mesh, these sums have 0.094 states per eV and atom at the Fermi level.", "The resistivity times λ is 163 × 10⁻¹⁶ Ω m² along a, 212 along b and 263 along c, with a harmonic mean of 205.", "In this method it has few carriers, whose number rests on a slight overlap of the bands, so these figures are only rough."]}, "run_times": {"this_property": ["r²SCAN single point with band energies, 9 runs (12 atoms, 108 k-points): from 14 s (bands at 39 k-points) to 67 s (bands at 1,428 k-points) on 16 vCPUs (AMD EPYC), summing to 4.9 min.", "BoltzTraP2, band interpolation and Boltzmann transport, 5 runs (12 atoms, 4 bands): from 2 s (39 irreducible k-points) to 9 s (1,428 irreducible k-points) on 4 vCPUs (Intel Xeon), summing to 18 s.", "Together these used 80 vCPU-minutes."]}}